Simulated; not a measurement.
{"formula": "NaPH2Se2", "space_group": "C2/m", "property": "relaxed structure and formation energy", "method": {"name": "r²SCAN+rVV10", "program": "dft", "known_error": "On layered crystals in our tests, it missed measured formation enthalpies by 0.08 eV per atom and volumes by 1.9% on average. Its competing phases and elements may have used any of our builds. Put on one zero, their energies agreed within 0.13 meV per atom in nine of ten, but about one magnetic run in fifty ended in another state."}, "notes": ["The hull is built from a list of measured and predicted phases of these elements, in the same method. Most of those were relaxed by a learned potential and then loosely by DFT, which in a few left the potential's cell as it was.", "The formation energy leaves out zero-point energy, which matters with so much hydrogen.", "A label such as Se1 counts that element's sites, in the structure's order.", "Our list of phases has no other structure of this formula, so none was compared.", "The gap in r²SCAN+rVV10 is typically 20 to 30% too narrow, by our tests."], "values": {"formation_energy_eV_per_atom": -0.43, "energy_above_hull_meV_per_atom": 6, "cohesive_energy_eV_per_atom": 2.89, "band_gap_eV": 2.45, "gap_is_direct": false, "least_direct_gap_eV": 2.49, "density_g_per_cm3": 2.99, "volume_Å3_per_atom": 19.8, "magnetic_order": "none", "dimensions_of_bonding": 2, "is_polar": false, "nearest_neighbours_Å": {"P–H": 1.42, "P–Se": 2.15, "Na–H": 2.93}, "neighbours": {"Na": "2 H at 2.93 Å, 6 Se (4 at 2.97 and 2 at 3.35 Å) and 1 Na at 3.36 Å", "P": "2 H at 1.42 Å (101° apart) and 2 Se at 2.15 and 2.17 Å (Se–P–Se 116°)", "H": "1 P at 1.42 Å and 1 Na at 2.93 Å", "Se1": "1 P at 2.15 Å and 2 Na at 2.97 Å", "Se2": "1 P at 2.17 Å and 4 Na (2 at 2.97 and 2 at 3.35 Å)"}, "shortest_distances_of_other_pairs_Å": {"Na–P": 3.52}, "lowest_mixture_of_other_formulas": [{"formula": "Na4P2Se6", "space_group": "C2/m", "share_of_atoms": 0.5, "formation_energy_eV_per_atom": -0.842, "structure_is_by_analogy": true}, {"formula": "H2", "space_group": "I4/mmm", "share_of_atoms": 0.333, "formation_energy_eV_per_atom": -0.004, "structure_is_from": "the Materials Project"}, {"formula": "PSe", "space_group": "P2_1/c", "share_of_atoms": 0.167, "formation_energy_eV_per_atom": -0.082, "structure_is_from": "the Materials Project"}], "energy_above_that_mixture_meV_per_atom": 6}, "structure": {"cell": {"a": 9.831, "b": 7.527, "c": 6.675, "beta": 105.79}, "sites": [["Na", "4g", 0, 0.2231, 0], ["P", "4i", 0.313, 0, 0.2596], ["H", "8j", 0.0997, 0.3545, 0.6517], ["Se", "4i", 0.1272, 0, 0.3711], ["Se", "4i", 0.276, 0, 0.9232]], "relaxed_in": "r²SCAN+rVV10", "before_relaxation": {"source": "a calculated one, made by putting other elements into a structure from the Materials Project or the Crystallography Open Database and relaxing it with the learned potential PET-OMat", "space_group": "C2/m", "cell": {"a": 10.607, "b": 7.96, "c": 7.599, "beta": 104.79}, "sites": [["Na", "4g", 0, 0.232, 0], ["P", "4i", 0.2869, 0, 0.2523], ["H", "8j", 0.1385, 0.3622, 0.6567], ["Se", "4i", 0.0987, 0, 0.3159], ["Se", "4i", 0.2932, 0, 0.9678]]}}, "notes_on_the_results": {"notes": ["DFT reaches this structure both by itself and after a learned potential has taken the relaxation's first steps. No distortion of lower symmetry was looked for, except any that an order of spins or orbitals brings, so the crystal may be unstable against one.", "Through its 2 H and 6 Se, Na shares a face with 1 Na, edges with 3 Na and 4 P, and corners with 4 Na. Through its 2 H and 2 Se, P shares edges with 4 Na.", "The strongest bonds, judged by their lengths, form layers, and the shortest contact between those is H–H at 2.40 Å. Between atoms other than H it is Se–Se at 3.40 Å.", "The formation energy is relative to bcc Na, black P (measured enthalpies usually start from red P or else from white P, which lies higher), H₂ molecules and trigonal Se.", "No moments survive from a start with parallel spins.", "The band gap is indirect, from the zone-boundary point k = (1, 0, −0.5) to a point near k = (0.87, 0, 0.3). At their nearest, the two edges' k-points lie 0.24 Å⁻¹ apart. The least direct gap lies at a point near k = (1.12, 0, −0.34). Here k is in the reciprocal axes of the conventional cell."]}, "run_times": {"relaxation_and_ground_state": ["r²SCAN+rVV10 single point, 2 runs (12 atoms, spin-polarised): 12 s (45 k-points) and 12 s (30 k-points) on 4 vCPUs (Intel Xeon 6975P-C).", "r²SCAN+rVV10 relaxation, 4 runs (12 atoms): from 10 s (30 k-points, 2 steps) to 48 s (45 k-points, 11 steps) on 4 vCPUs (Intel Xeon), summing to 1.8 min.", "r²SCAN+rVV10 single point with band energies, 2 runs (12 atoms, 45 k-points): 10 s (bands at 27 k-points) and 22 s (bands at 107 k-points) on 4 vCPUs (Intel Xeon 6975P-C).", "Together these used 11 vCPU-minutes."]}}